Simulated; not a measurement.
{"formula": "TlBa2Cu2AmO7", "space_group": "Pmm2", "property": "electric field gradients and quadrupole couplings", "method": {"name": "r²SCAN+U (U = 3 eV on Cu)", "program": "dft", "known_error": "In our tests on 74 crystals, none a known magnet or with a U, 83 quadrupole couplings lay typically 10% from the measured ones, but small ones can be far off, and in four salts with nearly degenerate d orbitals Fe's Mössbauer splittings were mostly 1.6 to 3 times too large."}, "notes": ["The gradients are for atoms at rest. Vzz is the tensor's principal value of largest size. A coupling is the size of eQVzz/h, for the isotope's tabulated quadrupole moment Q (Stone, IAEA, INDC(NDS)-0833, 2021). A site's number counts its element's sites in the structure's order.", "Spin–orbit coupling is left out, which can move the gradients at and beside Tl and Am. In our tests it moved some heavy elements' by next to nothing, and Bi's in Bi₂Se₃ by over half.", "We haven't compared a gradient at Tl with measurement, so the known error doesn't cover it.", "The gradients are those of the magnetic state, whose order, uneven filling of the orbitals or slight distortion can give a site a gradient or an asymmetry that the structure's symmetry forbids. Where it makes a site's atoms differ, the largest is given. An NQR line leaves out the hyperfine field of that order, which would split it.", "The remaining notes are on the crystal's structure and ground state.", "Nearly all the compounds of Am from which the hull is built are copies of like elements' compounds, so a missing competing phase is likelier than usual.", "A partly filled 5f shell has several states in r²SCAN, and a calculation can end in one that is up to 0.1 eV per atom above the lowest, with another gap and another ranking of the magnetic orders. In our tests against measurement, r²SCAN bound trivalent americium too weakly, by about 0.8 eV for each Am atom, and tetravalent by 0.4. So it can make americium divalent where it really isn't.", "The ground state's moments on americium are the spins alone, without the orbital moments that spin–orbit coupling brings. In trivalent americium, the usual kind, the orbital moment cancels the spin, so americium may really have no moment.", "r²SCAN puts the filled 5f levels of americium too high and the empty ones too low, which can close a gap.", "r²SCAN+U can choose the wrong magnetic order, or give one to a crystal that really has none."], "caution": "Some of these results are doubtful; see the notes after them.", "structure": {"cell": {"a": 3.89, "b": 12.555, "c": 3.914}, "sites": [["Tl", "1a", 0, 0, 0], ["Ba", "2h", 0.5, 0.2065, 0.4403], ["Cu", "2g", 0, 0.3681, 0.9405], ["Am", "1d", 0.5, 0.5, 0.4409], ["O", "1c", 0.5, 0, 0.3296], ["O", "2g", 0, 0.166, 0.9233], ["O", "2g", 0, 0.3822, 0.4405], ["O", "2h", 0.5, 0.3827, 0.9418]], "relaxed_in": "r²SCAN+U (U = 3 eV on Cu)", "starting_structure": "a guess, made by putting other elements into another crystal's structure, with its cell estimated from like compounds, by learned potentials and a fit to DFT's volumes"}, "values": {"sites": {"Tl": {"Vzz_1e21_V_per_m2": -41.3, "asymmetry": 0.74}, "Ba": {"Vzz_1e21_V_per_m2": -5.19, "asymmetry": 0.19, "isotope": "137Ba", "quadrupole_coupling_size_MHz": 29.6, "highest_NQR_line_MHz": 14.9}, "Cu": {"Vzz_1e21_V_per_m2": -6.06, "asymmetry": 0.05, "Vzz_axis": "along b", "isotope": "63Cu", "quadrupole_coupling_size_MHz": 32.2, "highest_NQR_line_MHz": 16.1}, "Am": {"Vzz_1e21_V_per_m2": null}, "O1": {"Vzz_1e21_V_per_m2": -8.59, "asymmetry": 0.69, "isotope": "17O", "quadrupole_coupling_size_MHz": 5.32, "highest_NQR_line_MHz": 1.48}, "O2": {"Vzz_1e21_V_per_m2": 13.7, "asymmetry": 0.08, "isotope": "17O", "quadrupole_coupling_size_MHz": 8.51, "highest_NQR_line_MHz": 2.55}, "O3": {"Vzz_1e21_V_per_m2": 9.6, "asymmetry": 0.26, "isotope": "17O", "quadrupole_coupling_size_MHz": 5.95, "highest_NQR_line_MHz": 1.76}, "O4": {"Vzz_1e21_V_per_m2": 9.64, "asymmetry": 0.25, "isotope": "17O", "quadrupole_coupling_size_MHz": 5.97, "highest_NQR_line_MHz": 1.77}}}, "ground_state": {"method": "r²SCAN+U", "program": "dft", "energy_above_hull_meV_per_atom": 30, "magnetic_order": "antiferromagnetic"}, "notes_on_the_results": {"notes": ["In 10²¹ V/m², Vzz comes out as −16.6 (asymmetry 0.33) at Am. That isn't given as a value, since the f shell may be partly filled, and this calculation can't be relied on for which of its orbitals are filled.", "By Löwdin's projections, Cu's d orbitals hold 9.37 electrons, and dxy + dx²−y² − (dxz + dyz)/2 − dz² is −0.49, with z along the axis of Vzz. These counts move charge from anions to cations, so they compare only between sites with like neighbours, and to about 0.03 electron. A positive imbalance makes Vzz more positive, but uneven p orbitals, which aren't counted, often outweigh it.", "At Tl, Ba, O1, O2, O3 and O4, a coarser mesh of k-points may change the gradient by up to a quarter, or by 0.04 × 10²¹ V/m² where it is small.", "The remaining notes are on the crystal's structure and ground state.", "The electrons with a U may settle in several states, and this is the lowest that a search found in this cell.", "The crystal comes out as a metal with its U, which suits insulators: a U favours moments, and an order of charges or orbitals that would open a gap can be missed.", "Spin–orbit coupling takes the ground state's density of states at the Fermi level from 0.11 to 0.37 per eV per atom."]}, "run_times": {"this_property": ["r²SCAN+U single point with electric field gradients, 2 runs (26 atoms, spin-polarised): 3.9 min (144 k-points) and 5.0 min (270 k-points) on 16 vCPUs (Intel Xeon).", "r²SCAN+U single point (26 atoms, 243 k-points, spin-polarised): 7.3 min on 16 vCPUs (Intel Xeon).", "Together these used 4.3 vCPU-hours."]}}